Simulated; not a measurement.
{"material": "amorphous SiO₂/largely crystalline HfO₂ with an oxide layer of C, at 10.9×10¹⁴ cations/cm²", "family": "thinner and thicker dipole layers between amorphous silica and largely crystalline hafnia", "design": {"dopant": "C", "codopant": null, "share": 50, "cations": 12}, "added_cations_1e14_per_cm2": {"C": 10.88}, "method": "Learned potentials made this structure. NEP89 quenched the two films, and PET-MAD relaxed them, and then, with every mass set to 25 u, melted the middle of the stack at 5000 K, held it at 3200 K for 4.5 ps, cooled it to 1400 K in 9 ps and then to 100 K, and relaxed it. r²SCAN at 500 eV (PAW, Γ point, dipole correction) then relaxed it for up to 12 steps, towards 0.12 eV/Å. Atoms tagged 0 stayed where the potentials put them, and those tagged 2 moved as one body. The undoped stacks' and crystalline oxides' values were calculated beforehand in the DFT code, with the same PAW files. A threshold shift is the vacuum step of a blank, which is the same stack with a layer of HfO₂, less this stack's. In trials with C alone, at eight cations a cell, no chain of bonds joined the silica to the hafnia in 12 of 16 cells. The shift of such a cell is that of two separate faces with the oxide between them, and not of a bonded gate stack. About half of the carbon was free CO₂. The blank's layer has as many cations as this one. What HSE06 adds to the blank is taken from a blank with eight. No cell was tested for whether bonds still join the silica to the hafnia.", "check_against_measurements": "At this dose the method failed its check. With La, Al and Y, mean shifts from the blank were 0.37 V off, where predicting no shift gives 0.29, though the three came out in the measured order. From the stack with no layer, which wasn't the check's zero, they were 0.20 V off. The measured values were interpolated or scaled from other doses, and the other elements and quantities are unchecked at this one. No measured shift was compared for C.", "limits": "There is no silicon channel, gate metal or fixed charge, and the layer was put at the interface by hand. The potentials have no explicit long-range electrostatics. PET-MAD's energies favour large dipoles more than r²SCAN's do, so it probably exaggerates differences between layers. The slab's free faces can set its gap. The melt's height is fixed by an assumed volume for each oxide, which the added thickness mostly repeats.", "note": "This is one small glass. Its step scatters from glass to glass by 0.6 to 1.2 V, depending on the layer, so only the mean of many is a prediction. A state's shares are as the DFT code divides it among the atoms, and another division would give other shares.", "zero_of_the_shifts": "The blank only adds HfO₂ to HfO₂, which should shift nothing, yet its vacuum step lies 0.41 ± 0.05 V from that of the stack with no layer, for an unknown cause. So the zero of these shifts is unsure by about that much, and those from the blank were mostly more negative than the measured ones.", "left_out_of_the_mean_because": "the gap was under 0.2 eV", "r2SCAN": {"vacuum_step_hafnia_less_silica_eV": -2.917, "slab_gap_eV": 0.018, "highest_filled_state_shares": {"Si": 0.0, "O": 0.38, "Hf": 0.61, "C": 0.01}, "lowest_empty_state_shares": {"Si": 0.05, "O": 0.95, "Hf": 0.0, "C": 0.0}, "threshold_shift_V": 1.334, "largest_force_left_eV_per_angstrom": 1.054, "dopants": {"C": {"effective_coordination_number": 2.0, "oxygen_bond_angstrom": 1.162, "share_of_its_oxygens_on_Si": 0.0, "share_of_its_oxygens_on_Hf": 0.12}}, "Si_O_Si_bridges": 47, "oxygens_on_one_Si": 2, "O_O_bonds": 0}, "structure_from_the_learned_potentials": {"cell_angstrom": [10.5, 10.5, 32.0], "elements": "Si Si O O O O O Si O O Si O O O Si O O O Si O O Si Si O O O O Si O O O O Si O Si O Si O Si O O O O O Si O Si Si Si O O Si Si O O O O O O Si O O O O O Si O Si Si O Si O O O O Hf O Hf Hf Hf O O O O O O Hf Hf Hf O O O Hf Hf Hf O O O O O Hf O O O O Hf Hf O O Hf O Hf O O O Hf Hf O O O Hf Hf O O Hf O Hf Hf O Hf O Hf O O O O O O O O O O O O O C O C O O O O C O C C O O O C C O O O O O C O O O C C O O O C O C O O", "tags": "000111010100000011001001000110110001111011011111100000000101101100010110222122122112112112122112112122221111222212121212121111222122111111112222111111111111111111111111111111111111", "positions_angstrom": [[7.484, 8.54, 6.077], [7.099, 0.85, 6.065], [1.597, 6.34, 5.734], [5.709, 0.615, 11.824], [5.567, 4.355, 12.041], [8.317, 0.059, 11.344], [4.735, 9.194, 8.743], [1.649, 8.79, 11.44], [6.748, 2.186, 5.199], [0.319, 0.744, 10.806], [2.865, 2.581, 6.202], [6.34, 3.605, 7.31], [8.898, 7.745, 6.124], [1.711, 3.65, 5.765], [1.023, 4.974, 6.376], [5.766, 0.5, 6.965], [2.952, 4.99, 12.194], [8.133, 4.812, 11.834], [5.43, 6.338, 5.84], [4.28, 2.982, 5.562], [7.179, 2.511, 10.873], [6.027, 9.98, 8.216], [9.657, 0.68, 7.896], [9.928, 3.04, 11.294], [5.428, 6.012, 7.456], [2.886, 7.628, 7.692], [1.308, 4.886, 7.978], [4.047, 3.914, 11.685], [1.65, 6.189, 10.17], [9.919, 5.189, 6.184], [6.653, 0.376, 9.391], [0.288, 5.364, 12.283], [6.574, 5.019, 8.092], [10.076, 2.051, 8.69], [5.82, 3.424, 5.769], [1.673, 2.867, 10.015], [6.992, 0.896, 10.865], [3.782, 2.43, 12.337], [1.729, 5.966, 11.781], [6.456, 7.503, 5.411], [3.694, 1.166, 10.077], [9.828, 5.125, 9.831], [7.07, 8.876, 7.625], [1.954, 7.467, 12.345], [6.863, 4.093, 11.096], [6.59, 4.8, 9.674], [9.667, 4.626, 11.359], [4.134, 0.989, 11.648], [9.703, 10.097, 10.604], [3.097, 2.569, 7.801], [2.08, 8.963, 5.605], [1.762, 10.338, 6.436], [2.645, 7.499, 6.087], [8.332, 1.097, 7.085], [2.472, 10.2, 7.879], [7.482, 9.965, 5.265], [10.321, 6.966, 8.135], [3.522, 10.154, 12.409], [4.007, 6.961, 5.397], [0.557, 5.832, 9.045], [2.048, 10.14, 12.332], [2.395, 1.121, 5.681], [9.436, 10.004, 9.003], [4.018, 3.749, 10.056], [0.201, 0.15, 6.765], [9.241, 6.435, 7.014], [7.943, 5.784, 7.705], [0.23, 2.208, 10.175], [3.154, 8.936, 8.613], [2.496, 8.782, 10.075], [3.13, 2.558, 9.395], [5.884, 4.93, 5.113], [5.605, 4.19, 24.871], [5.607, 7.691, 24.864], [8.132, 0.697, 25.065], [10.056, 8.294, 23.016], [8.129, 7.695, 25.062], [4.348, 0.691, 26.448], [5.096, 0.957, 22.813], [9.598, 4.193, 26.46], [2.878, 7.688, 25.055], [1.802, 2.429, 23.289], [1.819, 5.843, 23.214], [0.358, 0.704, 24.867], [2.714, 7.33, 20.636], [9.772, 6.342, 22.591], [4.35, 4.189, 26.454], [4.349, 6.0, 20.526], [0.461, 1.041, 22.709], [5.638, 2.443, 26.828], [9.149, 9.324, 18.204], [0.354, 4.191, 24.877], [9.598, 7.694, 26.449], [9.662, 3.654, 20.215], [9.212, 4.44, 23.154], [3.199, 2.437, 26.883], [6.799, 2.326, 23.227], [6.198, 0.89, 21.244], [0.39, 9.446, 26.811], [9.235, 4.779, 15.63], [1.766, 9.442, 25.344], [0.356, 7.69, 24.866], [2.882, 0.694, 25.058], [3.199, 9.439, 26.869], [7.258, 5.596, 23.279], [8.079, 1.126, 21.975], [6.077, 4.195, 22.36], [10.402, 5.447, 19.652], [8.448, 5.949, 26.882], [9.602, 0.695, 26.452], [5.609, 0.701, 24.869], [1.762, 2.441, 25.357], [1.33, 9.477, 23.21], [5.638, 9.442, 26.816], [1.578, 0.57, 21.129], [7.014, 5.943, 25.353], [2.76, 4.14, 22.689], [8.13, 4.194, 25.074], [5.642, 4.518, 20.46], [3.2, 5.944, 26.88], [2.242, 9.258, 21.312], [7.017, 9.446, 25.352], [0.442, 8.162, 21.261], [2.634, 4.759, 20.799], [5.315, 8.093, 22.788], [4.374, 2.826, 22.576], [4.347, 7.688, 26.443], [1.762, 5.938, 25.356], [8.451, 9.444, 26.88], [0.973, 6.109, 21.172], [0.389, 5.946, 26.828], [7.014, 2.445, 25.359], [3.985, 9.593, 22.493], [9.388, 2.32, 23.175], [2.842, 0.59, 17.089], [6.625, 9.484, 23.208], [4.498, 5.626, 22.564], [8.13, 3.966, 21.452], [9.284, 10.127, 22.674], [0.301, 4.08, 21.802], [8.45, 2.444, 26.887], [5.638, 5.942, 26.82], [0.39, 2.441, 26.83], [2.879, 4.19, 25.071], [6.104, 8.008, 13.335], [5.768, 6.877, 17.641], [2.426, 4.574, 17.781], [10.282, 1.679, 16.013], [9.439, 1.658, 20.639], [10.132, 9.456, 14.134], [0.941, 3.055, 18.71], [4.031, 9.93, 19.75], [1.682, 3.841, 18.256], [6.438, 8.023, 11.039], [8.628, 9.476, 19.22], [4.888, 10.352, 19.085], [9.616, 1.522, 16.953], [4.827, 6.548, 18.253], [2.206, 7.606, 17.464], [9.002, 5.743, 15.013], [0.671, 9.294, 14.619], [8.084, 9.605, 20.243], [6.295, 4.025, 17.181], [1.511, 9.269, 18.921], [5.716, 0.23, 18.379], [0.02, 8.81, 11.179], [6.27, 8.015, 12.189], [8.19, 3.589, 18.435], [6.017, 10.27, 15.378], [8.76, 6.708, 14.428], [6.641, 0.727, 15.18], [1.853, 8.44, 18.172], [4.072, 2.09, 15.816], [5.576, 7.526, 20.972], [7.266, 1.692, 15.014], [7.234, 3.802, 17.801], [6.7, 7.196, 17.053], [3.451, 1.329, 16.426], [1.692, 9.132, 15.145], [0.476, 1.834, 15.098]]}, "structure_after_r2SCAN": {"cell_angstrom": [10.5, 10.5, 32.0], "elements": "Si Si O O O O O Si O O Si O O O Si O O O Si O O Si Si O O O O Si O O O O Si O Si O Si O Si O O O O O Si O Si Si Si O O Si Si O O O O O O Si O O O O O Si O Si Si O Si O O O O Hf O Hf Hf Hf O O O O O O Hf Hf Hf O O O Hf Hf Hf O O O O O Hf O O O O Hf Hf O O Hf O Hf O O O Hf Hf O O O Hf Hf O O Hf O Hf Hf O Hf O Hf O O O O O O O O O O O O O C O C O O O O C O C C O O O C C O O O O O C O O O C C O O O C O C O O", "tags": "000111010100000011001001000110110001111011011111100000000101101100010110222122122112112112122112112122221111222212121212121111222122111111112222111111111111111111111111111111111111", "positions_angstrom": [[7.484, 8.54, 6.077], [7.099, 0.85, 6.065], [1.597, 6.34, 5.734], [5.791, 0.781, 11.84], [5.616, 4.27, 12.039], [8.348, 0.084, 11.325], [4.735, 9.194, 8.743], [1.657, 8.823, 11.475], [6.748, 2.186, 5.199], [0.349, 0.717, 10.752], [2.865, 2.581, 6.202], [6.34, 3.605, 7.31], [8.898, 7.745, 6.124], [1.711, 3.65, 5.765], [1.023, 4.974, 6.376], [5.766, 0.5, 6.965], [3.021, 5.012, 12.166], [8.172, 4.793, 11.834], [5.43, 6.338, 5.84], [4.28, 2.982, 5.562], [7.28, 2.551, 10.715], [6.027, 9.98, 8.216], [9.657, 0.68, 7.896], [9.986, 3.022, 11.304], [5.428, 6.012, 7.456], [2.886, 7.628, 7.692], [1.308, 4.886, 7.978], [4.078, 3.886, 11.668], [1.668, 6.18, 10.153], [9.919, 5.189, 6.184], [6.661, 0.341, 9.4], [0.342, 5.34, 12.276], [6.574, 5.019, 8.092], [10.076, 2.051, 8.69], [5.82, 3.424, 5.769], [1.703, 2.849, 10.005], [7.042, 0.942, 10.832], [3.744, 2.429, 12.326], [1.773, 5.969, 11.758], [6.456, 7.503, 5.411], [3.734, 1.146, 10.087], [9.848, 5.114, 9.837], [7.07, 8.876, 7.625], [1.988, 7.459, 12.334], [6.906, 4.097, 11.062], [6.58, 4.874, 9.684], [9.708, 4.603, 11.361], [4.167, 0.969, 11.678], [9.723, 10.076, 10.588], [3.097, 2.569, 7.801], [2.08, 8.963, 5.605], [1.762, 10.338, 6.436], [2.645, 7.499, 6.087], [8.332, 1.097, 7.085], [2.472, 10.2, 7.879], [7.482, 9.965, 5.265], [10.321, 6.966, 8.135], [3.703, 10.144, 12.477], [4.007, 6.961, 5.397], [0.562, 5.832, 9.043], [1.902, 10.122, 12.414], [2.395, 1.121, 5.681], [9.43, 9.995, 8.987], [4.053, 3.728, 10.039], [0.201, 0.15, 6.765], [9.241, 6.435, 7.014], [7.943, 5.784, 7.705], [0.261, 2.192, 10.163], [3.154, 8.936, 8.613], [2.488, 8.801, 10.079], [3.163, 2.525, 9.398], [5.884, 4.93, 5.113], [6.263, 4.822, 24.338], [6.265, 8.323, 24.331], [8.791, 1.329, 24.532], [10.806, 8.821, 22.45], [8.788, 8.327, 24.529], [5.007, 1.322, 25.915], [5.759, 1.518, 22.236], [10.256, 4.825, 25.927], [3.537, 8.319, 24.522], [2.501, 2.986, 22.769], [2.492, 6.454, 22.656], [1.016, 1.335, 24.334], [3.422, 7.88, 20.028], [10.41, 6.91, 21.977], [5.008, 4.82, 25.92], [5.036, 6.527, 19.953], [1.206, 1.597, 22.069], [6.296, 3.074, 26.295], [9.81, 9.163, 17.542], [1.012, 4.823, 24.344], [10.257, 8.326, 25.916], [10.313, 4.172, 19.842], [10.062, 4.967, 22.672], [3.857, 3.068, 26.35], [7.435, 2.9, 22.75], [6.998, 1.438, 20.757], [1.048, 10.077, 26.278], [9.6, 5.314, 15.596], [2.425, 10.073, 24.811], [1.014, 8.321, 24.333], [3.541, 1.326, 24.524], [3.858, 10.07, 26.336], [7.581, 6.656, 22.703], [8.769, 1.626, 21.75], [6.819, 4.827, 21.865], [11.007, 5.92, 19.173], [9.107, 6.58, 26.348], [10.26, 1.326, 25.918], [6.267, 1.333, 24.336], [2.421, 3.073, 24.824], [2.09, 10.052, 22.692], [6.296, 10.074, 26.282], [2.504, 1.088, 20.621], [7.673, 6.575, 24.82], [3.408, 4.711, 22.09], [8.788, 4.826, 24.541], [6.362, 5.074, 19.939], [3.858, 6.575, 26.346], [3.115, 9.761, 20.868], [7.675, 10.077, 24.819], [1.241, 8.726, 20.734], [3.319, 5.312, 20.189], [6.402, 8.472, 22.191], [5.062, 3.403, 21.99], [5.005, 8.32, 25.91], [2.42, 6.57, 24.823], [9.109, 10.076, 26.347], [1.664, 6.664, 20.58], [1.047, 6.577, 26.294], [7.672, 3.076, 24.826], [4.861, 10.036, 21.979], [10.087, 2.896, 22.784], [3.774, 1.559, 16.503], [7.494, 10.099, 22.664], [5.11, 6.172, 21.96], [8.749, 4.58, 21.013], [10.072, 10.649, 22.222], [1.16, 4.628, 21.324], [9.109, 3.075, 26.354], [6.296, 6.574, 26.287], [1.048, 3.072, 26.297], [3.537, 4.822, 24.538], [5.114, 7.299, 14.311], [6.308, 7.123, 17.002], [3.216, 4.487, 17.207], [10.637, 2.569, 15.397], [10.281, 2.134, 20.428], [10.054, 10.424, 13.936], [1.437, 3.385, 18.231], [4.815, 10.529, 19.166], [2.336, 3.955, 17.727], [5.481, 7.704, 12.056], [9.386, 9.432, 18.585], [5.73, 10.915, 18.559], [9.829, 2.171, 16.138], [5.337, 6.877, 17.61], [2.537, 7.882, 17.027], [9.638, 6.311, 14.982], [0.477, 10.155, 14.603], [8.949, 9.696, 19.633], [6.77, 4.141, 17.052], [2.24, 9.814, 18.271], [6.605, 0.775, 17.899], [0.01, 8.777, 11.165], [5.288, 7.515, 13.18], [8.72, 3.738, 18.235], [6.915, 10.63, 14.736], [9.668, 7.317, 14.398], [7.408, 1.069, 14.275], [2.381, 8.849, 17.633], [5.056, 2.718, 14.939], [6.279, 8.066, 20.311], [7.897, 2.022, 13.836], [7.727, 3.949, 17.657], [7.268, 7.379, 16.43], [4.41, 2.134, 15.708], [1.354, 9.926, 15.343], [0.972, 2.962, 14.69]]}, "run_times": ["melt and quench of 2 cells with the learned potential PET-MAD, 64 runs (180 atoms): 2,877 to 6,051 s each on 4 vCPUs (AMD EPYC, Intel Xeon).", "r²SCAN relaxation, 117 runs (180 atoms): 285 to 1,718 s each on 16 vCPUs (AMD EPYC, Intel Xeon).", "HSE06 single point, 3 runs (180 atoms): 545 to 676 s each on 16 vCPUs (AMD EPYC).", "r²SCAN relaxation, 4 runs (180 atoms): 902 to 1,943 s each on 16 vCPUs (AMD EPYC, Intel Xeon)."]}